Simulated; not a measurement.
{"formula": "MgZrIr2", "space_group": "Fm-3m", "property": "plasma frequency and Fermi velocity", "method": {"name": "r²SCAN", "program": "The DFT code and BoltzTraP2 26.3.1", "known_error": "In our tests on 28 metals, its plasma frequencies missed the measured ones by 13% in the median and were mostly too high, most of all in the magnets Fe and FeSn, at 1.7 and 2.6 times the measured."}, "notes": ["BoltzTraP2 interpolated the bands from 680 irreducible k-points. The sums over the Fermi surface are at 300 K, without spin–orbit coupling. The plasma frequency is Drude's, unscreened. All electrons are taken to have one mean free path λ, which isn't calculated. Correlations that make electrons heavier are left out."], "values": {"plasma_frequency_eV": 2.15, "rms_fermi_velocity_1e5_m_per_s": 6.17, "resistivity_times_mean_free_path_1e-16_ohm_m2": 68.7}, "structure": {"cell": {"a": 6.384}, "sites": [["Mg", "4a", 0, 0, 0], ["Zr", "4b", 0.5, 0.5, 0.5], ["Ir", "8c", 0.25, 0.25, 0.25]], "relaxed_in": "r²SCAN", "starting_structure": "a calculated one from the Open Quantum Materials Database"}, "ground_state": {"method": "r²SCAN", "program": "dft", "energy_above_hull_meV_per_atom": 0, "magnetic_order": "none"}, "notes_on_the_results": {"notes": ["On their own k-mesh, these sums have 0.076 states per eV and atom at the Fermi level."]}, "run_times": {"this_property": ["r²SCAN single point with band energies, 7 runs (4 atoms, 9×9×9 k-mesh): from 5 s (bands at 47 k-points) to 12 s (bands at 680 k-points) on 4 vCPUs (AMD EPYC), summing to 59 s.", "BoltzTraP2, band interpolation and Boltzmann transport, 4 runs (4 atoms, 5 bands): from 10 s (120 irreducible k-points) to 19 s (680 irreducible k-points) on 4 vCPUs (AMD EPYC), summing to 53 s.", "Together these used 7.5 vCPU-minutes."]}}